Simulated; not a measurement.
{"formula": "K3YbV2O8", "space_group": "P-3m1", "property": "infrared spectrum", "method": {"name": "r²SCAN, from the harmonic vibrations at Γ and the Born charges, with those charges from Berry phases, and with the electronic permittivity in HSE06", "program": "dft", "known_error": "In our tests of r²SCAN on 200 measured infrared and Raman lines of 41 crystals, half of the frequencies were within 1.6% and nine in ten within 7%, soft ones worst, but no intensity was compared with a measurement; none of those tests was on a magnet."}, "notes": ["In our tests HSE06's electronic permittivity was 5% below the measured one in MnO, and 7 to 25% below PBEsol+U's in four oxides.", "By symmetry, the optical modes are 5A1g + 6Eg, seen in Raman spectra alone; 6A2u + 7Eu, seen in infrared spectra alone; and A1u + A2g, seen in neither.", "Only a few kinds of bond are examined in naming a mode's motion, so it may also stretch others.", "The lines are at their harmonic, transverse frequencies. Stability away from Γ wasn't calculated. Intensities are areas, averaged over directions and for a mole of the formula as it's written. A relative one has the largest as 100, and is null where symmetry forbids the line. Brackets give the direction of the field that is absorbed. Only the main shares of the kinetic energy are given.", "The values leave out spin–orbit coupling.", "The remaining notes are on the crystal's structure and ground state.", "r²SCAN binds trivalent Yb too weakly, by about 0.6 eV for each Yb atom beyond its usual error, and divalent YbCl₂ by 0.4, in our tests against measurement. It also puts Yb's filled 4f levels too high, which narrows the gap of a compound of divalent Yb or closes it.", "Beside the open 4f shell of trivalent Ce, Eu or Yb, the gap in r²SCAN usually opens at the 4f levels, and was 4 to 8 times too narrow in our tests on five oxides.", "r²SCAN can choose the wrong magnetic order, or give one to a crystal that really has none."], "caution": "Some of these results are doubtful; see the notes after them.", "values": {"infrared_active_lines": 13, "strongest_line_cm-1": 757, "its_intensity_km_per_mol": 6661, "total_intensity_km_per_mol": 11218, "highest_polar_longitudinal_frequency_cm-1": 1013, "lines": [{"frequency_cm-1": 32, "symmetry": "Eu (⊥ c)", "relative_intensity": 1, "raman_active": false, "kinetic_energy": "K 75%, O 20%"}, {"frequency_cm-1": 39, "symmetry": "Eg", "relative_intensity": null, "raman_active": true, "kinetic_energy": "O 82%", "motion": "turns VO₄ groups"}, {"frequency_cm-1": 86, "symmetry": "A2g", "relative_intensity": null, "raman_active": false, "kinetic_energy": "O 100%", "motion": "turns VO₄ groups"}, {"frequency_cm-1": 104, "symmetry": "Eu (⊥ c)", "relative_intensity": 0, "raman_active": false, "kinetic_energy": "O 82%, K 17%", "motion": "turns VO₄ groups"}, {"frequency_cm-1": 119, "symmetry": "A2u (∥ c)", "relative_intensity": 1, "raman_active": false, "kinetic_energy": "K 89%"}, {"frequency_cm-1": 128, "symmetry": "Eg", "relative_intensity": null, "raman_active": true, "kinetic_energy": "K 83%, O 16%"}, {"frequency_cm-1": 129, "symmetry": "A1g", "relative_intensity": null, "raman_active": true, "kinetic_energy": "K 79%"}, {"frequency_cm-1": 132, "symmetry": "A1u", "relative_intensity": null, "raman_active": false, "kinetic_energy": "O 100%", "motion": "turns VO₄ groups"}, {"frequency_cm-1": 134, "symmetry": "Eu (⊥ c)", "relative_intensity": 4, "raman_active": false, "kinetic_energy": "K 84%"}, {"frequency_cm-1": 148, "symmetry": "A2u (∥ c)", "relative_intensity": 0, "raman_active": false, "kinetic_energy": "K 67%, Yb 31%"}, {"frequency_cm-1": 162, "symmetry": "Eg", "relative_intensity": null, "raman_active": true, "kinetic_energy": "O 67%, V 24%", "motion": "shifts VO₄ groups"}, {"frequency_cm-1": 171, "symmetry": "Eu (⊥ c)", "relative_intensity": 13, "raman_active": false, "kinetic_energy": "Yb 57%, O 32%"}, {"frequency_cm-1": 216, "symmetry": "A1g", "relative_intensity": null, "raman_active": true, "kinetic_energy": "O 43%, V 39%, K 18%", "motion": "shifts VO₄ groups"}, {"frequency_cm-1": 220, "symmetry": "A2u (∥ c)", "relative_intensity": 5, "raman_active": false, "kinetic_energy": "Yb 34%, O 24%, V 21%"}, {"frequency_cm-1": 311, "symmetry": "Eu (⊥ c)", "relative_intensity": 2, "raman_active": false, "kinetic_energy": "O 99%", "motion": "bends VO₄ groups"}, {"frequency_cm-1": 338, "symmetry": "Eg", "relative_intensity": null, "raman_active": true, "kinetic_energy": "O 100%", "motion": "bends VO₄ groups"}, {"frequency_cm-1": 368, "symmetry": "A2u (∥ c)", "relative_intensity": 1, "raman_active": false, "kinetic_energy": "O 75%, V 23%", "motion": "bends VO₄ groups"}, {"frequency_cm-1": 379, "symmetry": "A1g", "relative_intensity": null, "raman_active": true, "kinetic_energy": "O 82%, V 15%", "motion": "bends VO₄ groups"}, {"frequency_cm-1": 379, "symmetry": "Eu (⊥ c)", "relative_intensity": 0, "raman_active": false, "kinetic_energy": "O 67%, V 31%", "motion": "bends VO₄ groups"}, {"frequency_cm-1": 386, "symmetry": "Eg", "relative_intensity": null, "raman_active": true, "kinetic_energy": "O 68%, V 32%", "motion": "bends VO₄ groups"}, {"frequency_cm-1": 757, "symmetry": "Eu (⊥ c)", "relative_intensity": 100, "raman_active": false, "kinetic_energy": "O 66%, V 34%", "motion": "stretches V–O antisymmetrically"}, {"frequency_cm-1": 758, "symmetry": "Eg", "relative_intensity": null, "raman_active": true, "kinetic_energy": "O 68%, V 32%", "motion": "stretches V–O antisymmetrically"}, {"frequency_cm-1": 839, "symmetry": "A2u (∥ c)", "relative_intensity": 24, "raman_active": false, "kinetic_energy": "O 86%", "motion": "stretches V–O"}, {"frequency_cm-1": 901, "symmetry": "A1g", "relative_intensity": null, "raman_active": true, "kinetic_energy": "O 98%", "motion": "stretches V–O symmetrically"}, {"frequency_cm-1": 949, "symmetry": "A2u (∥ c)", "relative_intensity": 15, "raman_active": false, "kinetic_energy": "O 81%, V 18%", "motion": "stretches V–O"}, {"frequency_cm-1": 965, "symmetry": "A1g", "relative_intensity": null, "raman_active": true, "kinetic_energy": "O 70%, V 30%", "motion": "stretches V–O antisymmetrically"}]}, "structure": {"cell": {"a": 5.884, "c": 7.486}, "sites": [["K", "1a", 0, 0, 0], ["K", "2d", "1/3", "2/3", 0.3182], ["Yb", "1b", 0, 0, 0.5], ["V", "2d", "1/3", "2/3", 0.7575], ["O", "2d", "1/3", "2/3", 0.9772], ["O", "6i", 0.1741, 0.8259, 0.6755]], "relaxed_in": "r²SCAN", "starting_structure": "a calculated one from the Materials Project"}, "ground_state": {"method": "r²SCAN", "program": "dft", "energy_above_hull_meV_per_atom": 0, "magnetic_order": "ferromagnetic", "kind_of_order_is_decided_in_this_method": false}, "notes_on_the_results": {"notes": ["The Born charges, as means over directions and each element's atoms, are 1.20 for K, 4.76 for Yb, 3.71 for V and −1.97 for O. A line's dipole needn't follow from the mean Born charges, since their principal values run from −4.30 to −0.73 for O.", "The polar mode at 32 cm⁻¹ is so soft that a small error in the forces would move it far.", "The remaining notes are on the crystal's structure and ground state.", "The magnetic order is undecided, since the runs disagree on how the lowest states rank.", "The magnetic order is in doubt, since the runs that ranked the orders may have filled the orbitals differently.", "An earlier run with moments ended about 22 meV per atom below the ground state that is given, in a state of the electrons that the final runs didn't find again. So the crystal's energy is probably too high by about that, and the differences between its magnetic orders are in doubt."]}, "run_times": {"this_property": ["r²SCAN finite-difference Γ-point phonons with their ground state, 2 runs (14 atoms, spin-polarised): 8.3 min (135 k-points) and 21 min (525 k-points) on 16 vCPUs (Intel Xeon).", "r²SCAN single point with Berry-phase polarisation, 13 runs (14 atoms, 245 k-points, spin-polarised): 51 s to 6.8 min each on 16 vCPUs (Intel Xeon), summing to 45 min.", "HSE06 single point (14 atoms, 36 k-points, spin-polarised): 91 s on 16 vCPUs (Intel Xeon).", "HSE06 DFPT permittivity and Born charges with their ground state (14 atoms, 36 k-points, spin-polarised): 6.5 min on 32 vCPUs (Intel Xeon).", "Together these used 24 vCPU-hours."]}}